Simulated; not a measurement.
{"formula": "Zn4SeS3", "space_group": "P-43m", "property": "a dopant's or impurity's charge states, levels and formation energy", "of": {"defect": "interstitial Ni"}, "series": ["Guests between the atoms in Zn4SeS3 (P-43m)", "Ni between the atoms in different crystals"], "results": {"r²SCAN": {"method": {"name": "r²SCAN supercell at one k-point, searched from several starting structures in PBEsol, corrected for its size, and set against HSE06's band edges, with the energies of the states that are stable or nearly so from a larger supercell of 96 atoms", "program": "VASP 6.6.1 for the supercells and the alignment of the band edges, and our DFT code for the host's permittivities, gap in HSE06 and competing phases, with our own scripts for the search, the relaxations and the size correction", "known_error": "As it's run here, against 10 measured levels of interstitials (all in Si or Ge), this method was 0.08 eV off on average, or 7% of the gap (18% at worst), where guessing mid-gap is 27% off. Any that it didn't find in the gap (2) count as at its edge. That passed our mark. The tests of the method as it's run here weren't blind: the calculation, and our rules for which values count, were refined after results on those cases had been seen, though nothing was fitted to them. Formation energies were checked only for 8 interstitial 3d metals in Si, and were 0.43 eV (16%) from measured ones on average, and mostly too low.", "formation_energies": "They are VASP's, all lowered by 0.02 eV, which is our DFT code's difference from it on single points at a charge of +1, each with its own elements. That is because VASP's PAW files here are lighter."}, "values": {"host_band_gap_in_HSE06_eV": 3.03, "stable_charges": [2, 1, 0], "transition_levels": [{"charges": "+2/+1", "above_valence_band_eV": 0.53, "below_conduction_band_eV": 2.51}, {"charges": "+1/0", "above_valence_band_eV": 1.54, "below_conduction_band_eV": 1.5}], "formation_energy_with_fermi_level_at_valence_band_top_eV": {"+2": -0.03, "+1": 0.5, "0": 2.03, "-1": 5.54, "-2": 8.93}, "formation_energy_with_fermi_level_in_mid_gap_eV": 2.01, "growth_for_these_energies": {"favours_the_defect": "most", "chemical_potentials_from_elements_at_0_K_eV": {"Ni": 0.0}, "in_equilibrium_with": ["elemental Ni"]}, "unpaired_electrons": {"+2": 2, "+1": 1, "0": 0}, "capture_of_a_carrier": {"charge_before": 0, "captures": "hole", "zero_phonon_line_eV": 1.54, "relaxation_energy_eV": 0.36, "mean_phonon_energy_meV": 28, "huang_rhys_factor": 13.0, "classical_barrier_to_nonradiative_capture_eV": 0.97, "emission_peak_if_radiative_eV": 1.18, "emission_width_at_300_K_eV": 0.33}}, "bader_charges": {"method": "Bader's partition of r²SCAN's density in our DFT code, on VASP's structures and spins, in units of e. They are usually much smaller than formal charges.", "by_the_cell's_charge": {"+2": {"guest": 0.78, "nearest_neighbours": [{"element": "Zn", "count": 4, "mean_charge": 0.93, "in_the_perfect_crystal": 0.93}, {"element": "Se", "count": 2, "mean_charge": -0.8, "in_the_perfect_crystal": -0.84}, {"element": "S", "count": 4, "mean_charge": -0.94, "in_the_perfect_crystal": -0.97}]}, "+1": {"guest": 0.45, "nearest_neighbours": [{"element": "Zn", "count": 3, "mean_charge": 0.91, "in_the_perfect_crystal": 0.93}, {"element": "S", "count": 3, "mean_charge": -0.96, "in_the_perfect_crystal": -0.97}]}, "0": {"guest": 0.15, "nearest_neighbours": [{"element": "Zn", "count": 3, "mean_charge": 0.88, "in_the_perfect_crystal": 0.93}, {"element": "S", "count": 3, "mean_charge": -0.98, "in_the_perfect_crystal": -0.97}]}}}, "second_code": {"method": "Our DFT code repeated the stable states in r²SCAN as single points on VASP's structures and spins, with its own PAW files and its own energies of the elements. It then searched each for a lower electronic state, with the spin free and the atoms held. The structures, the band edges, any change in a larger supercell and any hydrogen-like estimate are taken from the first calculation, so those aren't checked.", "levels_above_valence_band": {"(+2/+1)": {"VASP_eV": 0.53, "dft_eV": 0.57, "difference_as_percent_of_the_gap": 1.4}, "(+1/0)": {"VASP_eV": 1.54, "dft_eV": 1.58, "difference_as_percent_of_the_gap": 1.3}}, "formation_energy_from_the_elements_in_mid_gap": {"VASP_eV": 2.03, "dft_eV": 2.01, "difference_as_percent": -0.8}, "search_by_charge": {"+2": "It found no state more than 0.05 eV lower.", "+1": "It found no state more than 0.05 eV lower.", "0": "It found no state more than 0.05 eV lower."}}, "g0w0": {"method": "Our DFT code ran G₀W₀ from r²SCAN, without spin–orbit coupling, on the host's own cell, with a k-mesh of 3×3×3, and on the defect's closed shells, with the supercell's 48 sites and one k-point. A closed shell's quasiparticle gives the level with the atoms held, and our own code corrects that for the cell's size, taking its charge as a point. VASP's energy of the relaxation that follows is added where an electron leaves, and subtracted where one arrives. A level that takes several electrons at once is the mean of its steps. These levels weren't converged in the cell's size or checked against measurements, and a d or f level can depend strongly on the functional from which G₀W₀ starts.", "host's_gap_eV": 3.4, "levels": {"(+1/0)": {"r²SCAN's_level_as_percent_of_HSE06's_gap": 51, "G₀W₀'s_level_above_its_valence_band_eV": 2.04, "as_percent_of_its_gap": 60, "steps": [{"from_charge": 0, "to_charge": 1, "G₀W₀'s_level_with_the_atoms_held_eV": 1.66, "r²SCAN's_relaxation_energy_eV": 0.36, "change_in_a_larger_supercell_eV": 0.03}]}}}}, "HSE06": {"method": {"name": "HSE06 supercell at one k-point, with the atoms relaxed from where r²SCAN left them after a search in PBEsol, and also from where the other hybrid did, and corrected for its size, with r²SCAN's changes of energy in a larger supercell of 96 atoms", "program": "Our DFT code, after the semilocal runs in VASP 6.6.1, with our own scripts for the search, the relaxations and the size correction", "known_error": "As it's run here, against 9 measured levels of interstitials (all in Si or Ge), this method was 0.13 eV off on average, or 12% of the gap (28% at worst), where guessing mid-gap is 26% off. Any that it didn't find in the gap (2) count as at its edge. That missed our pass mark, since it lacked over a fifth of the levels. It gave no value for 1 more. The tests of the method as it's run here weren't blind: the calculation, and our rules for which values count, were refined after results on those cases had been seen, though nothing was fitted to them."}, "values": {"host_band_gap_eV": 3.03, "stable_charges": [2, 1, 0], "transition_levels": [{"charges": "+2/+1", "above_valence_band_eV": 0.43, "below_conduction_band_eV": 2.61}, {"charges": "+1/0", "above_valence_band_eV": 2.15, "below_conduction_band_eV": 0.88}], "capture_of_a_carrier": {"charge_before": 0, "captures": "hole", "zero_phonon_line_eV": 2.15, "relaxation_energy_eV": 0.5, "mean_phonon_energy_meV": 23, "huang_rhys_factor": 21.8, "classical_barrier_to_nonradiative_capture_eV": 1.34, "emission_peak_if_radiative_eV": 1.65, "emission_width_at_300_K_eV": 0.39}}}, "DD-RSH-CAM": {"method": {"name": "DD-RSH-CAM supercell at one k-point, with the atoms relaxed from where r²SCAN left them after a search in PBEsol, and corrected for its size, with r²SCAN's changes of energy in a larger supercell of 96 atoms", "program": "Our DFT code, after the semilocal runs in VASP 6.6.1, with our own scripts for the search, the relaxations and the size correction", "known_error": "As it's run here, against 9 measured levels of interstitials (all in Si or Ge), this method was 0.23 eV off on average, or 20% of the gap (54% at worst), and mostly too high, where guessing mid-gap is 26% off. Any that it didn't find in the gap (2) count as at its edge. That missed our pass mark, since it lacked over a fifth of the levels. It gave no value for 1 more. The tests of the method as it's run here weren't blind: the calculation, and our rules for which values count, were refined after results on those cases had been seen, though nothing was fitted to them."}, "values": {"host_band_gap_eV": 3.71, "stable_charges": [2, 1, 0], "further_charges_may_be_stable": true, "transition_levels": [{"charges": "+2/+1", "above_valence_band_eV": 1.78, "below_conduction_band_eV": 1.93}, {"charges": "+1/0", "above_valence_band_eV": null, "below_conduction_band_eV": null}], "capture_of_a_carrier": {"charge_before": 2, "captures": "electron", "zero_phonon_line_eV": 1.93, "relaxation_energy_eV": 0.44, "mean_phonon_energy_meV": null, "huang_rhys_factor": null, "classical_barrier_to_nonradiative_capture_eV": null, "emission_peak_if_radiative_eV": 1.49, "emission_width_at_300_K_eV": null}}}}, "agreement": "The functionals r²SCAN, HSE06 and DD-RSH-CAM agree that this defect can turn positive (a donor level), and that it is stable at a charge of +2, +1 and 0. A level counts here however deep it is, and needn't dope the crystal. Further charges may be stable in DD-RSH-CAM. Of the levels that can be compared, (+2/+1) differs most: r²SCAN, HSE06 and DD-RSH-CAM put it 17%, 14% and 48% of the way up their gaps, and differ by 34% of the gap. Levels that aren't settled in DD-RSH-CAM are left out of this comparison, and may differ more. These results aren't independent: the hybrids start from r²SCAN's structures and spins, or from each other's, and try no other charge, and r²SCAN takes HSE06's band edges.", "formation_energy_from_the_elements_in_mid_gap": {"about": "The guest comes from its element at 0 K, and any atom that it replaces returns to its own, so no compound limits their chemical potentials. The Fermi level is in the middle of HSE06's gap, and each method has its own lowest charge there. The elements have r²SCAN's structures and magnetic orders in each method, but for weak moments and moves worth under 0.05 eV, and any change that r²SCAN found in a larger supercell is added in each. Unless it's noted otherwise, the r²SCAN and rev-vdW-DF2 values are VASP's, shifted by our DFT code's difference from it on single points in r²SCAN. The HSE06 value comes from the same code and supercells as its levels, with no dispersion forces. The rev-vdW-DF2 value comes from single points in VASP on r²SCAN's structures and spins, at each charge within 0.5 eV of the lowest in r²SCAN. HSE06's and rev-vdW-DF2's formation energies haven't been checked against measurements. The charge in mid-gap is +1 in r²SCAN, +1 in HSE06, 0 in rev-vdW-DF2. HSE06's value rests on elemental Ni, and a hybrid is poorly suited to a magnetic metal.", "r²SCAN": {"program": "VASP, shifted towards our DFT code", "charge": 1, "energy_eV": 2.01}, "HSE06": {"program": "our DFT code", "charge": 1, "energy_eV": 1.23, "by_charge_with_fermi_level_at_valence_band_top_eV": {"+2": -0.71, "+1": -0.29, "0": 1.86}}, "rev-vdW-DF2": {"program": "VASP, shifted towards our DFT code", "charge": 0, "energy_eV": 1.94}, "agreement": {"on_the_sign": "they agree", "spread_eV": 0.78, "spread_as_percent_of_the_mean_size": 45}}, "explaining_quantities": {"about": "These are for the first supercell, and the charges that came out stable, except those whose energy is only an estimate. Each functional relaxes from the last one's structure, and stops once it's predicted to gain under 8 meV more (16 in r²SCAN, after its first step), so distances may be a few hundredths of an Å off its own minimum, or still the last one's. One k-point can split bonds that should be equal, by as much as 6% for a soft centre in a narrow gap, and so a splitting of that size doesn't show a real distortion. A guest's move off its site may be false too. Orbitals are Kohn–Sham ones at the supercell's one k-point, which misses the band edges, and count from that functional's own valence-band top with no correction for the cell's charge, so they aren't transition levels. The nearest atoms needn't all be bonded.", "host_band_edges_on_r²SCAN's_structure_with_the_mean_potentials_aligned": {"r²SCAN": {"valence_band_top_eV": 0.0, "conduction_band_bottom_eV": 2.4}, "HSE06": {"valence_band_top_eV": -0.42, "conduction_band_bottom_eV": 2.62}}, "host_static_permittivity_in_r²SCAN_principal_values": [8.8, 8.8, 8.8], "r²SCAN": {"moments_and_shares": "within VASP's atomic spheres", "by_charge": {"+2": {"nearest_atoms_Å": {"S": [2.58, 2.64, 2.64, 2.69], "Zn": [2.62, 2.62, 2.62, 2.63], "Se": [2.67, 2.67]}, "largest_move_of_a_host_atom_Å": 0.26, "the_cell's_moment_μB": 2, "moment_on_the_guest_μB": 1.38, "highest_filled_orbital": {"eV": -0.55, "percent_on_the_guest": 1}, "lowest_empty_orbital": {"eV": 0.59, "percent_on_the_guest": 77}}, "+1": {"nearest_atoms_Å": {"S": [2.22, 2.27, 2.28], "Zn": [2.53, 2.53, 2.58]}, "largest_move_of_a_host_atom_Å": 0.15, "the_cell's_moment_μB": 1, "moment_on_the_guest_μB": 0.8, "highest_filled_orbital": {"eV": 0.45, "percent_on_the_guest": 83}, "lowest_empty_orbital": {"eV": 1.25, "percent_on_the_guest": 80}}, "0": {"nearest_atoms_Å": {"S": [2.23, 2.25, 2.31], "Zn": [2.39, 2.43, 2.47]}, "largest_move_of_a_host_atom_Å": 0.12, "the_cell's_moment_μB": 0, "highest_filled_orbital": {"eV": 1.26, "percent_on_the_guest": 82}, "lowest_empty_orbital": {"eV": 3.57, "percent_on_the_guest": 16}}}}, "HSE06": {"moments_and_shares": "Hirshfeld's and Voronoi's, in our DFT code", "by_charge": {"+2": {"nearest_atoms_Å": {"S": [2.56, 2.62, 2.62, 2.67], "Se": [2.65, 2.65], "Zn": [2.65, 2.65, 2.65, 2.65]}, "largest_move_of_a_host_atom_Å": 0.29, "the_cell's_moment_μB": 2, "moment_on_the_guest_μB": 1.53, "highest_filled_orbital": {"eV": -0.58, "percent_on_the_guest": 0}, "lowest_empty_orbital": {"eV": 1.82, "percent_on_the_guest": 68}}, "+1": {"nearest_atoms_Å": {"S": [2.33, 2.37, 2.37], "Se": [2.51], "Zn": [2.72, 2.73, 2.78, 2.87, 2.9]}, "largest_move_of_a_host_atom_Å": 0.12, "the_cell's_moment_μB": 1, "moment_on_the_guest_μB": 0.93, "highest_filled_orbital": {"eV": 0.09, "percent_on_the_guest": 54}, "lowest_empty_orbital": {"eV": 3.39, "percent_on_the_guest": 66}}, "0": {"nearest_atoms_Å": {"S": [2.23, 2.25, 2.31], "Zn": [2.39, 2.43, 2.47]}, "largest_move_of_a_host_atom_Å": 0.11, "the_cell's_moment_μB": 0, "highest_filled_orbital": {"eV": 1.08, "percent_on_the_guest": 61}, "lowest_empty_orbital": {"eV": 4.3, "percent_on_the_guest": 10}}}}, "DD-RSH-CAM": {"moments_and_shares": "Hirshfeld's and Voronoi's, in our DFT code", "by_charge": {"+2": {"nearest_atoms_Å": {"S": [2.57, 2.61, 2.62, 2.65], "Se": [2.66, 2.66], "Zn": [2.68, 2.68, 2.68, 2.68]}, "largest_move_of_a_host_atom_Å": 0.31, "the_cell's_moment_μB": 2, "moment_on_the_guest_μB": 1.79, "highest_filled_orbital": {"eV": -0.57, "percent_on_the_guest": 0}, "lowest_empty_orbital": {"eV": 4.35, "percent_on_the_guest": 25}}, "+1": {"nearest_atoms_Å": {"S": [2.35, 2.37, 2.37], "Se": [2.48], "Zn": [2.75, 2.76, 2.8, 2.87, 2.88, 2.89]}, "largest_move_of_a_host_atom_Å": 0.13, "the_cell's_moment_μB": 1, "moment_on_the_guest_μB": 0.98, "highest_filled_orbital": {"eV": -0.14, "percent_on_the_guest": 42}, "lowest_empty_orbital": {"eV": 4.84, "percent_on_the_guest": 8}}}}}, "structure": {"host": {"relaxed_in": "r²SCAN", "relaxed_by": "our DFT code", "cell": {"a": 5.459}, "sites": [["Zn", "4e", 0.2564, 0.2564, 0.2564], ["Se", "1a", 0, 0, 0], ["S", "3c", 0, 0.5, 0.5]], "starting_structure": "an ordered model of a disordered alloy, made by putting other elements into a structure from the Materials Project or the Crystallography Open Database and relaxing it with the learned potential PET-OMat"}, "defect_in_r²SCAN": {"supercell_vectors_Å": [[-5.459, -5.459, 5.459], [-5.459, 5.459, 5.459], [-5.459, 0.0, -10.918]], "the_16_nearest_atoms_from_the_guest_by_charge_Å": {"+2": [["S", 0.0, -2.58, 0.0], ["Zn", -1.5, -1.48, -1.55], ["Zn", 1.49, -1.49, 1.55], ["Zn", 1.44, 1.57, -1.52], ["Zn", -1.45, 1.57, 1.53], ["S", -0.03, 0.06, -2.64], ["S", 0.03, 0.05, 2.64], ["Se", 2.67, 0.06, 0.01], ["Se", -2.67, 0.06, 0.0], ["S", 0.0, 2.69, 0.0], ["Zn", 1.32, -4.02, -1.39], ["Zn", -1.32, -4.02, 1.4], ["Zn", 1.32, -1.32, -4.06], ["Zn", -1.33, -1.32, 4.06], ["Zn", 1.35, 4.09, 1.42], ["Zn", -1.36, 4.09, -1.41]], "+1": [["S", 1.7, 1.01, 1.0], ["S", -1.06, 1.01, -1.74], ["S", -1.07, -1.74, 1.0], ["Zn", 0.22, 2.5, -0.31], ["Zn", 0.21, -0.32, 2.5], ["Zn", -2.55, -0.3, -0.3], ["Se", 1.66, -1.71, -1.73], ["Zn", 3.13, -0.34, -0.34], ["Zn", 0.27, -3.16, -0.34], ["Zn", 0.27, -0.33, -3.17], ["S", -1.1, 1.04, 3.78], ["S", -1.1, 3.78, 1.05], ["Zn", -2.4, 2.33, 2.33], ["S", -3.84, 1.03, 1.04], ["Se", 1.67, -1.72, 3.76], ["Se", 1.66, 3.78, -1.72]], "0": [["S", 1.8, -0.89, -0.97], ["S", -1.01, -0.89, 1.81], ["S", -1.0, 1.86, -0.94], ["Zn", 0.3, -2.35, 0.33], ["Zn", 0.31, 0.39, -2.37], ["Zn", -2.41, 0.4, 0.34], ["Se", 1.74, 1.84, 1.78], ["Zn", 3.16, 0.43, 0.37], ["Zn", 0.33, 0.43, 3.19], ["Zn", 0.34, 3.25, 0.37], ["Zn", -2.32, -2.21, -2.28], ["S", -1.04, -3.69, -0.99], ["S", -1.02, -0.92, -3.74], ["S", -3.78, -0.92, -0.99], ["Se", 1.72, -3.65, 1.76], ["Se", 1.72, 1.82, -3.71]]}}}, "notes": {"on all the methods": ["Charges from +4 to −2 were calculated, in a supercell of 48 atoms whose images lie 9.5 Å apart. There, at one mean-value k-point, away from Γ, VASP relaxed 151 defect structures with PBEsol, and then, with r²SCAN, the best at each charge that the defect held. A relaxation stops, often at its first step in the second functional, once it is predicted to gain under 4 meV more in the first or 8 meV in the second (16 after its first step), and that gain is counted. One that runs out of steps may have up to 50 meV left. The size correction (after Kumagai and Oba) uses a static permittivity of 8.8. Of the structures in PBEsol, 88 began from random places, at charges of +2, +1, 0 and −1, and two of these came to no usable end. An earlier best structure at each such charge was also relaxed further in PBEsol, towards a tolerance of 0.2 meV. Where PBEsol left other forms near the best there, the lowest few were relaxed in r²SCAN too. Last, ten in PBEsol began from the best structure of a nearby charge. That stage found no clearly lower state that is counted. Since the first supercell's size can decide between close structures, one more of them, at a charge of +1, was relaxed in r²SCAN in a larger one too. No clearly lower state came of that.", "Only its likeliest places and some random ones were calculated, so a lower one may have been missed.", "A guest that takes a host atom's site, and leaves that atom between the others, can count as this defect too, but the search often misses such forms. The values aren't compared with those of the two as separate defects, which may cost less.", "Only the nearest neighbours are listed, so longer bonds may be left out.", "Every value leaves out spin–orbit coupling, which in r²SCAN narrows the host's gap by 0.05 eV (2%).", "The host was relaxed with its symmetry kept. On a coarser k-mesh that both codes took, VASP's gap with the supercell's PAW files differs from our DFT code's in HSE06 by −0.020 eV (−0.7%), and in DD-RSH-CAM by −0.018 eV (−0.5%).", "DD-RSH-CAM's share of exact exchange comes from the electronic permittivity in r²SCAN, and wasn't made self-consistent. Fitted to the screening in the random-phase approximation on r²SCAN's bands, its inverse range is 1.28 Å⁻¹.", "The search can still miss a lower structure. In 91 settled defects of a random sample, twelve further random starting structures at each charge that they held lowered the least energy at some Fermi level by over 0.1 eV in 11, in r²SCAN's first supercell. The median of those falls was 0.4 eV (17% of the gap), and the largest 1.9 eV. Counting unstable charges too, 27 of 424 states fell by over 0.1 eV. This record's search had one more round than was tested there, and how often that still misses a structure wasn't measured.", "To scale any error here, 0.1 eV is 3.3% of this crystal's gap in HSE06. The tests and other runs of ours that the methods' notes cite mostly used earlier builds of the programs."], "on r²SCAN": ["Aligned by the mean electrostatic potential, HSE06's valence-band top lies 0.42 eV below r²SCAN's, and its conduction-band bottom 0.22 eV above r²SCAN's, whose gap is 2.40 eV with the supercell's settings. Unless it is said below, a deep level stays put while those edges move, so its depth changes by that edge's shift.", "With r²SCAN, VASP also relaxed the states that are stable or nearly so in a larger supercell, of 96 atoms whose images lie 13.4 Å apart, and corrected them likewise. That changed their energies by 0.00 eV at +2, −0.02 eV at +1 and +0.01 eV at 0. The results include those changes, while the structures and the relaxation that follows a capture are the first cell's. Any other charge takes the change of the nearest one that was repeated. Counting from the valence-band top, the first cell alone gave (+2/+1) at 0.55 eV; (+1/0) at 1.51 eV.", "No negative state was found to be stable in the gap (though the crossing (0/−1) lies only 0.47 eV inside the conduction band).", "At a charge of +2, with two unpaired electrons and 75% of the atoms' spin on one Ni, it has 4 S at 2.58 to 2.69 Å, 4 Zn at 2.62 Å and 2 Se at 2.67 Å. At a charge of +1, with one unpaired electron and 85% of the atoms' spin on one Ni, it has 3 S at 2.22 to 2.28 Å and 3 Zn at 2.53 to 2.58 Å. At a charge of 0, it has 3 S at 2.23 to 2.31 Å and 3 Zn at 2.39 to 2.47 Å.", "At a charge of 0 the defect can capture a hole from the valence-band top, which frees 1.54 eV. The atoms then move, by 2.2 amu^½ Å in mass-weighted distance, and give 0.36 eV to phonons, so the emission peaks at 1.18 eV. Of that relaxation, 0.14 eV is the correction for the cell's size, mostly for the ions' polarisation beyond it. The motion and its forces are only those within the cell. By the forces that set off that motion, the phonons' mean energy is 28 meV, and so the Huang–Rhys factor is 13. That makes the band 0.23 eV wide at half its height in the cold, and 0.33 eV at 300 K. The two states' parabolas cross 0.97 eV up, which is the classical barrier to capture without light. Any error in HSE06's gap passes into these energies. Stiff modes rule the phonons' mean energy, so the Huang–Rhys factor is a lower bound. This isn't the light of a transition within Ni's own d or f shells, which wasn't calculated. In our tests of an earlier version of this method in GaN, emission peaks were 0.15 to 0.9 eV too low, or 4 to 26% of its gap.", "Where Ni has a partly filled d or f shell, its levels are less sure, since r²SCAN misplaces such a shell.", "No formation energy is given at a charge of +4, where the spin that lay lowest in PBEsol had some of its charge in a band, so that the one that was kept may be an excited state.", "With the Fermi level less than 0.02 eV above the valence-band top its energy is below zero, so it would form until it had pushed the Fermi level back.", "HSE06 often makes so wide a gap too narrow, by a few tenths of an eV or, in the widest, by over 2 eV, so levels may lie further from one edge or both than is given, and one just inside the true gap may be missed. The edges' error also passes into the formation energies of charged states, and of those with a shallow or localised carrier.", "The chemical potentials rest on energies at 0 K in r²SCAN, by our DFT code, of the elements, the host and any competing phases, each relaxed within its symmetry and searched for lower magnetic states in small cells. Those phases were picked from lists of known and predicted crystals by earlier calculations and learned potentials' estimates, so one may have been missed. Unmeasured cells that seem to be only the host with a little of the guest weren't counted."], "on HSE06": ["Our DFT code then relaxed the perfect cell and eight of the defect's structures in HSE06, on the same lattice. The perfect cell's atoms hardly moved. The valence-band top and the gap of 3.03 eV are HSE06's by our DFT code for the crystal's own cell, whose atoms were relaxed likewise, but on a k-mesh and with its symmetry kept. That hardly changed the gap.", "At each structure's end our DFT code searched for a lower electronic state, with the net spin free. The atoms were held in that search, so it can miss a state that is lower only once they have moved. At a charge of +4 it found a state 0.60 eV lower, with a net moment of 0.0 μB, which isn't counted, since a carrier is in a band or a wide orbital there, which gains too much by exchange with itself in so small a cell.", "At a charge of −1 the defect was also relaxed from the structure and spin that it has in DD-RSH-CAM, which gave no clearly lower state that it holds tightly.", "With r²SCAN, VASP also relaxed the states that are stable or nearly so in a larger supercell, of 96 atoms whose images lie 13.4 Å apart, and corrected them likewise. That changed their energies by 0.00 eV at +2, −0.02 eV at +1 and +0.01 eV at 0. HSE06 wasn't run in that cell, and its energies at those charges are given the same changes. Any other charge takes the change of the nearest one that was repeated.", "As the Fermi level rises through the gap, the defect's charge goes from +2 to +1, then 0. (+2/+1) lies 0.43 eV above the valence-band top and 2.61 eV below the conduction-band bottom. (+1/0) lies 2.15 eV above the valence-band top and 0.88 eV below the conduction-band bottom. No negative state was found to be stable in the gap.", "Counting from the valence-band top, the study from r²SCAN's energies, in the same gap, has (+2/+1) at 0.53 eV; (+1/0) at 1.54 eV.", "At a charge of +2, with two unpaired electrons and 76% of the atoms' spin on one Ni, it has 4 S at 2.56 to 2.67 Å, 4 Zn at 2.65 Å and 2 Se at 2.65 Å. At a charge of +1, with one unpaired electron and 93% of the atoms' spin on one Ni, it has 3 S at 2.33 to 2.37 Å, 1 Se at 2.51 Å and 3 Zn at 2.72 to 2.78 Å. At a charge of 0, it has 3 S at 2.23 to 2.31 Å and 3 Zn at 2.39 to 2.47 Å.", "The defect's own relaxation in HSE06 gained 0.13 eV at +4, 0.02 eV at +2, 0.10 eV at +1, 0.01 eV at 0, 0.01 eV at −1 and 0.01 eV at −2.", "At a charge of 0 the defect can capture a hole from the valence-band top, which frees 2.15 eV. The atoms then move, by 4.8 amu^½ Å in mass-weighted distance, and give 0.50 eV to phonons, so the emission peaks at 1.65 eV. Of that relaxation, 0.14 eV is the correction for the cell's size, mostly for the ions' polarisation beyond it. The motion and its forces are only those within the cell. By the forces that set off that motion, the phonons' mean energy is 23 meV, and so the Huang–Rhys factor is 22. That makes the band 0.25 eV wide at half its height in the cold, and 0.39 eV at 300 K. The two states' parabolas cross 1.3 eV up, which is the classical barrier to capture without light. Any error in HSE06's gap passes into these energies. Stiff modes rule the phonons' mean energy, so the Huang–Rhys factor is a lower bound. This isn't the light of a transition within Ni's own d or f shells, which wasn't calculated. This hybrid's light, as it's calculated here, wasn't checked against measurement.", "Where Ni has a partly filled d or f shell, its levels are less sure, since its starting structures and spins come from semilocal functionals, and a hybrid too can misplace such a shell.", "HSE06 often makes so wide a gap too narrow, by a few tenths of an eV or, in the widest, by over 2 eV, so levels may lie further from one edge or both than is given, and one just inside the true gap may be missed."], "on DD-RSH-CAM": ["Our DFT code then relaxed the perfect cell and seven of the defect's structures in DD-RSH-CAM, on the same lattice. The perfect cell's atoms hardly moved. The valence-band top and the gap of 3.71 eV are DD-RSH-CAM's by our DFT code for the crystal's own cell, whose atoms were relaxed likewise, but on a k-mesh and with its symmetry kept. That widened the gap by 0.01 eV. DD-RSH-CAM's share of exact exchange falls from 100% at short range to 18% at long range, which is the inverse of the crystal's electronic permittivity, and is half way between at 0.4 Å.", "At each structure's end our DFT code searched for a lower electronic state, with the net spin free. The atoms were held in that search, so it can miss a state that is lower only once they have moved. For the states that count it found none more than 0.03 eV lower.", "With r²SCAN, VASP also relaxed the states that are stable or nearly so in a larger supercell, of 96 atoms whose images lie 13.4 Å apart, and corrected them likewise. That changed their energies by 0.00 eV at +2, −0.02 eV at +1 and +0.01 eV at 0. DD-RSH-CAM wasn't run in that cell, and its energies at those charges are given the same changes. Any other charge takes the change of the nearest one that was repeated.", "As the Fermi level rises through the gap, the defect's charge goes from +2 to +1, then 0. (+2/+1) lies 1.78 eV above the valence-band top and 1.93 eV below the conduction-band bottom. (+1/0) isn't settled: at a charge of 0, a further electron may well be held like the one before it, but this method can't show by how much. Whatever that state's energy, the charges +1 and −1 cross 3.70 eV above the valence-band top and 0.01 eV below the conduction-band bottom, so the donor level is at least that deep. It isn't known whether the defect can turn negative.", "Counting from the valence-band top, the study from r²SCAN's energies, in HSE06's gap of 3.0 eV, has (+2/+1) at 0.53 eV; (+1/0) at 1.54 eV. That puts (+2/+1) 2.51 eV and (+1/0) 1.50 eV below HSE06's conduction-band bottom.", "At a charge of +2, with two unpaired electrons and 89% of the atoms' spin on one Ni, it has 4 S at 2.57 to 2.65 Å, 2 Se at 2.66 Å and 4 Zn at 2.68 Å. At a charge of +1, with one unpaired electron and 97% of the atoms' spin on one Ni, it has 3 S at 2.36 Å, 1 Se at 2.48 Å and 3 Zn at 2.75 to 2.80 Å.", "At a charge of 0 it can rearrange, but the best such structure that was found misses being stable by 0.47 eV where it comes nearest: it has 3 S at 2.23 to 2.31 Å and 3 Zn at 2.39 to 2.47 Å.", "In DD-RSH-CAM some of the charge is in a band at a charge of +4, so that state is left out.", "The defect's own relaxation in DD-RSH-CAM gained 0.05 eV at +2, 0.24 eV at +1, 0.01 eV at 0, 0.23 eV at −1 and 0.04 eV at −2.", "At a charge of +2 the defect can capture an electron from the conduction-band bottom, which frees 1.93 eV. The atoms then rearrange, by 18.9 amu^½ Å in mass-weighted distance, and give 0.44 eV to phonons, so the emission peaks at 1.49 eV. Of that relaxation, 0.13 eV is the correction for the cell's size, mostly for the ions' polarisation beyond it. The motion and its forces are only those within the cell. An atom moves by 1.5 Å or more, even to the nearest copy of the final structure. Any error in DD-RSH-CAM's gap passes into these energies. So this capture's relaxation probably includes a step from one well to another, which one pair of parabolas doesn't describe, and no phonon energy, Huang–Rhys factor, barrier or width is given. This isn't the light of a transition within Ni's own d or f shells, which wasn't calculated. This hybrid's light, as it's calculated here, wasn't checked against measurement.", "Where Ni has a partly filled d or f shell, its levels are less sure, since its starting structures and spins come from semilocal functionals, and a hybrid too can misplace such a shell.", "These further numbers aren't settled. By DD-RSH-CAM's own states, at +4, +2, +1, 0, −1 and −2, (+1/0) lies 0.44 eV inside the conduction band."]}, "run_times": ["HSE06 single point, with a search for lower states, in our DFT code, 2 runs (48 to 49 atoms): 119 to 904 s each on 8 vCPUs (AMD EPYC, Intel Xeon).", "HSE06 relaxation, with a search for lower states, in our DFT code, 10 runs (48 to 49 atoms): 302 to 4,287 s each on 8 vCPUs (AMD EPYC, Intel Xeon).", "HSE06 band edges of the host in our DFT code, 2 runs (8 atoms): 8 to 19 s each on 16 vCPUs (AMD EPYC, Intel Xeon).", "HSE06 relaxation of the host's own cell in our DFT code (8 atoms): 12 s on 8 vCPUs (AMD EPYC).", "DD-RSH-CAM single point, with a search for lower states, in our DFT code, 2 runs (48 to 49 atoms): 456 to 1,402 s each on 8 vCPUs (AMD EPYC, Intel Xeon).", "DD-RSH-CAM relaxation, with a search for lower states, in our DFT code, 9 runs (48 to 49 atoms): 435 to 10,389 s each on 8 vCPUs (AMD EPYC, Intel Xeon).", "DD-RSH-CAM band edges of the host in our DFT code, 2 runs (8 atoms): 13 to 25 s each on 16 vCPUs (AMD EPYC, Intel Xeon).", "DD-RSH-CAM relaxation of the host's own cell in our DFT code (8 atoms): 11 s on 8 vCPUs (AMD EPYC).", "HSE06 single point of a reference in our DFT code (1 atoms): 94 s on 8 vCPUs (AMD EPYC).", "r²SCAN single point, with a search for lower states, in our DFT code, 4 runs (48 to 49 atoms): 28 to 166 s each on 8 vCPUs (AMD EPYC, Intel Xeon).", "r²SCAN single point of a reference in our DFT code (1 atoms): 4 s on 8 vCPUs (AMD EPYC).", "G₀W₀ of the host in our DFT code (8 atoms): 8 s on 16 vCPUs (AMD EPYC).", "G₀W₀ of a doped supercell in our DFT code (49 atoms): 43 s on 16 vCPUs (AMD EPYC)."]}